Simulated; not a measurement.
{"formula": "BaZrV2O8", "space_group": "P-3m1", "property": "infrared spectrum", "method": {"name": "r²SCAN, from the harmonic vibrations at Γ and the Born charges", "program": "dft", "known_error": "In our tests of r²SCAN on 200 measured infrared and Raman lines of 41 crystals, half of the frequencies were within 1.6% and nine in ten within 7%, soft ones worst, but no intensity was compared with a measurement."}, "notes": ["By symmetry, the optical modes are 4A1g + 5Eg, seen in Raman spectra alone; 5A2u + 6Eu, seen in infrared spectra alone; and A1u + A2g, seen in neither.", "Only a few kinds of bond are examined in naming a mode's motion, so it may also stretch others.", "The lines are at their harmonic, transverse frequencies. Stability away from Γ wasn't calculated. Intensities are areas, averaged over directions and for a mole of the formula as it's written. A relative one has the largest as 100, and is null where symmetry forbids the line. Brackets give the direction of the field that is absorbed. Only the main shares of the kinetic energy are given.", "The remaining notes are on the crystal's structure and ground state.", "In our tests on thirteen oxides of pentavalent V, the gap in r²SCAN was from 13% narrower than the measured one to 30% wider, and more often wider."], "caution": "Some of these results are doubtful; see the notes after them.", "structure": {"cell": {"a": 5.627, "c": 7.311}, "sites": [["Ba", "1a", 0, 0, 0], ["Zr", "1b", 0, 0, 0.5], ["V", "2d", "1/3", "2/3", 0.2462], ["O", "2d", "1/3", "2/3", 0.0217], ["O", "6i", 0.1648, 0.8352, 0.3196]], "relaxed_in": "r²SCAN", "starting_structure": "a calculated one, made by putting other elements into a structure from the Materials Project or the Crystallography Open Database and relaxing it with the learned potential PET-OMat"}, "values": {"infrared_active_lines": 11, "strongest_line_cm-1": 732, "its_intensity_km_per_mol": 9585, "total_intensity_km_per_mol": 16199, "highest_polar_longitudinal_frequency_cm-1": 988, "lines": [{"frequency_cm-1": 20, "symmetry": "Eu (⊥ c)", "relative_intensity": 0, "raman_active": false, "kinetic_energy": "Ba 59%, O 24%"}, {"frequency_cm-1": 42, "symmetry": "A2g", "relative_intensity": null, "raman_active": false, "kinetic_energy": "O 100%", "motion": "turns VO₄ groups"}, {"frequency_cm-1": 91, "symmetry": "A1u", "relative_intensity": null, "raman_active": false, "kinetic_energy": "O 100%", "motion": "turns VO₄ groups"}, {"frequency_cm-1": 99, "symmetry": "Eg", "relative_intensity": null, "raman_active": true, "kinetic_energy": "O 86%", "motion": "turns VO₄ groups"}, {"frequency_cm-1": 133, "symmetry": "A2u (∥ c)", "relative_intensity": 2, "raman_active": false, "kinetic_energy": "Ba 67%, O 18%"}, {"frequency_cm-1": 141, "symmetry": "Eu (⊥ c)", "relative_intensity": 0, "raman_active": false, "kinetic_energy": "O 86%", "motion": "turns VO₄ groups"}, {"frequency_cm-1": 190, "symmetry": "Eg", "relative_intensity": null, "raman_active": true, "kinetic_energy": "O 79%, V 21%", "motion": "shifts VO₄ groups"}, {"frequency_cm-1": 217, "symmetry": "Eu (⊥ c)", "relative_intensity": 24, "raman_active": false, "kinetic_energy": "Zr 61%, O 35%"}, {"frequency_cm-1": 217, "symmetry": "A1g", "relative_intensity": null, "raman_active": true, "kinetic_energy": "V 65%, O 35%", "motion": "shifts VO₄ groups"}, {"frequency_cm-1": 293, "symmetry": "A2u (∥ c)", "relative_intensity": 2, "raman_active": false, "kinetic_energy": "Zr 57%, V 24%, O 17%"}, {"frequency_cm-1": 304, "symmetry": "Eu (⊥ c)", "relative_intensity": 2, "raman_active": false, "kinetic_energy": "O 97%", "motion": "bends VO₄ groups"}, {"frequency_cm-1": 346, "symmetry": "Eg", "relative_intensity": null, "raman_active": true, "kinetic_energy": "O 99%", "motion": "bends VO₄ groups"}, {"frequency_cm-1": 372, "symmetry": "A2u (∥ c)", "relative_intensity": 7, "raman_active": false, "kinetic_energy": "O 69%, Zr 21%", "motion": "bends VO₄ groups"}, {"frequency_cm-1": 395, "symmetry": "A1g", "relative_intensity": null, "raman_active": true, "kinetic_energy": "O 95%", "motion": "bends VO₄ groups"}, {"frequency_cm-1": 407, "symmetry": "Eu (⊥ c)", "relative_intensity": 4, "raman_active": false, "kinetic_energy": "O 67%, V 28%", "motion": "bends VO₄ groups"}, {"frequency_cm-1": 420, "symmetry": "Eg", "relative_intensity": null, "raman_active": true, "kinetic_energy": "O 65%, V 35%", "motion": "bends VO₄ groups"}, {"frequency_cm-1": 732, "symmetry": "Eu (⊥ c)", "relative_intensity": 100, "raman_active": false, "kinetic_energy": "O 63%, V 36%", "motion": "stretches V–O antisymmetrically"}, {"frequency_cm-1": 759, "symmetry": "Eg", "relative_intensity": null, "raman_active": true, "kinetic_energy": "O 70%, V 30%", "motion": "stretches V–O antisymmetrically"}, {"frequency_cm-1": 865, "symmetry": "A2u (∥ c)", "relative_intensity": 26, "raman_active": false, "kinetic_energy": "O 80%, V 20%", "motion": "stretches V–O"}, {"frequency_cm-1": 955, "symmetry": "A2u (∥ c)", "relative_intensity": 1, "raman_active": false, "kinetic_energy": "O 87%", "motion": "stretches V–O"}, {"frequency_cm-1": 955, "symmetry": "A1g", "relative_intensity": null, "raman_active": true, "kinetic_energy": "O 87%", "motion": "stretches V–O"}, {"frequency_cm-1": 980, "symmetry": "A1g", "relative_intensity": null, "raman_active": true, "kinetic_energy": "O 82%, V 18%", "motion": "stretches V–O"}]}, "ground_state": {"method": "r²SCAN", "program": "dft", "energy_above_hull_meV_per_atom": 0, "magnetic_order": "none"}, "notes_on_the_results": {"notes": ["The Born charges, as means over directions and each element's atoms, are 2.72 for Ba, 6.96 for Zr, 4.12 for V and −2.24 for O. A line's dipole needn't follow from the mean Born charges, since their principal values run from −5.37 to −0.87 for O.", "The polar mode at 20 cm⁻¹ is so soft that a small error in the forces would move it far."]}, "run_times": {"this_property": ["r²SCAN DFPT Γ-point phonons, permittivity and Born charges with their ground state (12 atoms, 4×4×4 k-mesh, further k-points of its own for the field's response): 37 s on 16 vCPUs (Intel Xeon)."]}}